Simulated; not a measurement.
{"formula": "Nb2Cr3Ru", "space_group": "P6_3/mmc", "property": "electric field gradients and quadrupole couplings", "method": {"name": "r²SCAN", "program": "dft", "known_error": "In our tests on 74 crystals, none a known magnet or with a U, 83 quadrupole couplings lay typically 10% from the measured ones, but small ones can be far off, and in four salts with nearly degenerate d orbitals Fe's Mössbauer splittings were mostly 1.6 to 3 times too large."}, "notes": ["The gradients are for atoms at rest. Vzz is the tensor's principal value of largest size. A coupling is the size of eQVzz/h, for the isotope's tabulated quadrupole moment Q (Stone, IAEA, INDC(NDS)-0833, 2021).", "The remaining notes are on the crystal's structure and ground state.", "r²SCAN puts the magnetic metals Cr, Fe and Co too low in energy beside many of their compounds, so one that has been made can seem unstable, most of all where that element is among its competing phases.", "r²SCAN can give a metal moments that are too large, or that the real one lacks, and can choose the wrong order."], "caution": "Some of these results are doubtful; see the notes after them.", "structure": {"cell": {"a": 4.933, "c": 8.264}, "sites": [["Nb", "4f", "1/3", "2/3", 0.0615], ["Cr", "6h", 0.827, 0.654, 0.25], ["Ru", "2a", 0, 0, 0]], "relaxed_in": "r²SCAN", "starting_structure": "a calculated one from the Alexandria database"}, "values": {"sites": {"Nb": {"Vzz_1e21_V_per_m2": -1.48, "asymmetry": 0.73, "Vzz_axis": "towards a neighbouring Cr", "isotope": "93Nb", "quadrupole_coupling_size_MHz": 11.4, "highest_NQR_line_MHz": 1.82}, "Cr": {"Vzz_1e21_V_per_m2": -2.07, "asymmetry": 0.78, "isotope": "53Cr", "quadrupole_coupling_size_MHz": 7.52, "highest_NQR_line_MHz": 4.12}, "Ru": {"Vzz_1e21_V_per_m2": -3.09, "asymmetry": 0.8, "isotope": "101Ru", "quadrupole_coupling_size_MHz": 34.4, "highest_NQR_line_MHz": 9.41}}}, "ground_state": {"method": "r²SCAN", "program": "dft", "energy_above_hull_meV_per_atom": 180, "magnetic_order": "antiferromagnetic"}, "notes_on_the_results": {"notes": ["By Löwdin's projections, Nb's d orbitals hold 4.23 electrons, and dxy + dx²−y² − (dxz + dyz)/2 − dz² is −0.03, with z along the axis of Vzz. These counts move charge from anions to cations, so they compare only between sites with like neighbours, and to about 0.03 electron. A positive imbalance makes Vzz more positive, but uneven p orbitals, which aren't counted, often outweigh it.", "At Cr and Ru, a coarser mesh of k-points may change the gradient by up to a quarter, or by 0.04 × 10²¹ V/m² where it is small.", "The gradients are those of the magnetic state, whose order, uneven filling of the orbitals or slight distortion can give a site a gradient or an asymmetry that the structure's symmetry forbids. Where it makes a site's atoms differ, the largest is given. Vzz runs from −2.07 to +1.67 at Cr. An NQR line leaves out the hyperfine field of that order, which would split it.", "The remaining notes are on the crystal's structure and ground state.", "In its magnetic order, a distortion strains the crystal by up to 1.1% and shifts atoms by up to 0.05 Å, which is averaged out in the structure that is given."]}, "run_times": {"this_property": ["r²SCAN single point with electric field gradients, 2 runs (24 atoms, spin-polarised): 2.8 min (240 k-points) and 6.4 min (560 k-points) on 16 vCPUs (Intel Xeon).", "r²SCAN single point (24 atoms, 240 k-points, spin-polarised): 3.6 min on 16 vCPUs (Intel Xeon).", "Together these used 3.4 vCPU-hours."]}}